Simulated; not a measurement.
{"formula": "YSc3Zr2", "space_group": "Cmcm", "property": "Bader charges", "method": {"name": "r²SCAN, with Bader's analysis of the density", "program": "our DFT code", "known_error": "In our tests on over 100 crystals, our DFT code's and VASP's mean charges of an element differed by 0.01 e in the median, and by about 0.3 e at most, in perchlorates, where our DFT code's match a calculation with all the electrons."}, "notes": ["Sites are numbered by element in the order of the structure's list, and are given only where an element's atoms differ by 0.05 e or more.", "A Bader charge is not an oxidation state: in a salt it's usually smaller, and in an alloy it also counts how the atoms share the space.", "Our own script averages the atoms' charges, and gives any maximum of the density on a bond between two like atoms of a non-metal or metalloid to those atoms.", "Electrons between the atoms, as in an electride, count as an atom's unless the density has a maximum there."], "caution": "Some of these results are doubtful; see the notes after them.", "values": {"mean_charges_e": {"Y": null, "Sc": 0.64, "Zr": -1.11}, "charges_of_unlike_sites_e": {"Sc1": 0.75, "Sc2": 0.59, "Zr1": -1.08, "Zr2": -1.13}, "mean_basin_volumes_Å3": {"Y": 24.6, "Sc": 19.7, "Zr": 33.5}, "electrons_outside_the_atoms_per_formula_unit": null}, "structure": {"cell": {"a": 3.331, "b": 17.647, "c": 10.454}, "sites": [["Y", "4c", 0, 0.2211, 0.25], ["Sc", "4c", 0, 0.8992, 0.25], ["Sc", "8f", 0, 0.3446, 0.0071], ["Zr", "4a", 0, 0, 0], ["Zr", "4c", 0, 0.5545, 0.25]], "relaxed_in": "r²SCAN", "starting_structure": "a calculated one from the Alexandria database"}, "ground_state": {"method": "r²SCAN", "program": "our DFT code", "energy_above_hull_meV_per_atom": 76, "magnetic_order": "antiferromagnetic", "kind_of_order_is_decided_in_this_method": false}, "notes_on_the_results": {"notes": ["The density has maxima away from the nuclei, whose 0.36 electrons per formula unit belong to no atom.", "Some are so faint that a small change of the density could remove them. Y has +0.64 e with them and about +0.52 without, so its charge is not settled.", "The remaining notes are on the crystal's structure and ground state.", "The magnetic order is undecided, since the lowest states are too close to rank with confidence. Only some starts reach its moments, and DFT often gives such a metal moments that the real one lacks, so this one's may not be real."]}, "run_times": {"this_property": ["Our DFT code, r²SCAN single point with Bader charges (24 atoms, 160 k-points, spin-polarised): 3.3 min on 16 vCPUs (AMD EPYC)."]}}